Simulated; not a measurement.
{"material": "amorphous SiZrO₄ on monolayer WSe₂", "family": "amorphous insulators on monolayer channels", "design": {"channel": "WSe2", "host": "Si", "guest": "Zr", "share": 0.5, "nitrogen": 0}, "what": "one periodic stack of amorphous SiZrO₄ and monolayer WSe₂, with two interfaces", "formula": "W12Zr21H8O88Se24Si21", "method": "A stack is periodic, with one perfect trigonal prismatic sheet of 12 formula units between the two faces of a film of the insulator. The film was melted and quenched alone by the learned potential PET-MAD, with every mass set to 25 u, and four hydrogens on each face, which extra anions balance (two H₂O in an oxide). Restraints kept it within 21 Å, the anions apart, and each hydrogen on an anion near its face. That potential, with D3's dispersion, laid the sheet on the film and set the stack's height. Then r²SCAN+rVV10 relaxed its atoms for up to about eight steps at Γ, and r²SCAN at one other k-point lined up the sheet and the film's middle by the potentials at their atoms. The insulator's edges are medians over 6 cells of the glass alone, which PET-MAD quenched and r²SCAN relaxed. They are from PBE0 with 1/ε∞ of exact exchange, in one snapshot of PET-MAD's zero-point and 300 K vibrations. The sheet is cut from the 2H crystal, as r²SCAN+rVV10 relaxes that. Its edges are the free sheet's in HSE06, each moved as spin–orbit coupling moves r²SCAN's. The code is our DFT code, but for the crystal, the spin–orbit shifts and the glass's ε∞, which are VASP's.", "check_against_measurements": {"summary": "This method failed its check, against 20 barriers for holes by photoemission on MoS₂ and WS₂ of one or more layers. A change of insulator was 1.31 eV off (root mean square), where 0.5 was allowed and predicting no change gives 1.28. The values were 1.0 eV off, and the worst, one each of TiO₂ and ZnO, 2.5 eV. Three changes of channel on silica were 0.95 eV off, against 0.57. Six conduction edges by internal photoemission were from 0.4 eV too low to 1.4 eV too high. These figures are from before hydrogen was tethered to the anions in the melt. The channel's gap, which the barrier for electrons subtracts, is unchecked, as are the density, the permittivity and the bonds.", "properties": {}}, "caveats": ["The barriers rest on the dipoles of the film's faces, which the potential and the assumed amount of hydrogen set, and the standard errors leave that out. The potential feels no long-range field, and nothing keeps a film unpolarised. So a stack's barriers are for the film's middle, between faces whose own can differ by 2 eV. An insulator that is grown on a sheet may meet it quite differently, and its screening of the sheet's gap isn't included.", "A stack has a gap if r²SCAN gives it over 0.3 eV at its one k-point. The others are averaged in, and the mean is unsound if they are the majority.", "By our own rule, a cell is partly crystallised if its cations' strongest Bragg peak is over half a perfect crystal's. Glassy ones have 0.15 to 0.4 of it, and some lie between.", "The hybrid's gaps of these glasses can miss those of real films by about 2 eV either way. Silica's is 9.9 eV against a measured 8.9 (Afanas'ev and Stesmans, 2000).", "The quick quench leaves defects in some films, such as molecules of water, or silicon with under four anions."], "against_photoemission": "This very pair wasn't compared. In the check's SiO₂ on multilayer WSe₂, the insulator's conduction edge over the channel's valence edge is 0.41 eV below one group's measured value. This design may miss by another amount.", "this_stack": {"electron_barrier_ev": 1.174, "hole_barrier_ev": 4.37, "r2scan_gap_at_one_k_point_ev": 2.282}, "mean_of_all_stacks": {"electron_barrier_ev": 1.36, "hole_barrier_ev": 4.186, "percent_with_a_gap": 100.0}, "partly_crystallised": false, "strongest_bragg_peak_of_the_cations": 0.188, "closest_pair_across_without_hydrogen": {"atoms": "Se–O", "angstrom": 3.0}, "hydrogens_on_no_anion": 0, "oxygens_with_two_or_more_hydrogens": 0, "silicons_with_under_four_anions": 0, "quench_ps": 14.1, "structure_from_learned_potential": {"lattice_angstrom": [[11.424, 0.0, 0.0], [-5.712, 9.894, 0.0], [0.0, 0.0, 27.036]], "sites_fractional": [["W", 0.1553, 0.6808, 0.0718], ["Se", 0.8227, 0.3475, 0.0105], ["Se", 0.8198, 0.3467, 0.1333], ["W", 0.3208, 0.0131, 0.0707], ["Se", 0.9889, 0.6807, 0.01], ["Se", 0.9885, 0.6812, 0.1331], ["W", 0.1559, 0.1811, 0.0718], ["Se", 0.8218, 0.8479, 0.0104], ["Se", 0.8225, 0.8471, 0.1338], ["W", 0.322, 0.5142, 0.0722], ["Se", 0.9877, 0.1823, 0.0124], ["Se", 0.9894, 0.1811, 0.1337], ["W", 0.4879, 0.8467, 0.0718], ["Se", 0.1553, 0.5138, 0.0107], ["Se", 0.1557, 0.5152, 0.1341], ["W", 0.4881, 0.3479, 0.071], ["Se", 0.154, 0.0141, 0.0096], ["Se", 0.1555, 0.0139, 0.1325], ["W", 0.6555, 0.6806, 0.072], ["Se", 0.3211, 0.3479, 0.0099], ["Se", 0.3222, 0.3471, 0.1334], ["W", 0.8215, 0.0132, 0.0726], ["Se", 0.4887, 0.6802, 0.0105], ["Se", 0.4889, 0.6809, 0.1336], ["W", 0.6545, 0.1805, 0.0714], ["Se", 0.3218, 0.846, 0.0097], ["Se", 0.3219, 0.8483, 0.1331], ["W", 0.8221, 0.5144, 0.0717], ["Se", 0.4887, 0.1806, 0.0094], ["Se", 0.4866, 0.1806, 0.1317], ["W", 0.9884, 0.8471, 0.0715], ["Se", 0.656, 0.5148, 0.01], ["Se", 0.6546, 0.5129, 0.1332], ["W", 0.9889, 0.3492, 0.0729], ["Se", 0.6557, 0.0133, 0.0105], ["Se", 0.6544, 0.0141, 0.1331], ["O", 0.7434, 0.6314, 0.3253], ["Si", 0.8706, 0.3152, 0.5425], ["Zr", 0.5823, 0.6269, 0.3516], ["O", 0.7382, 0.5815, 0.4872], ["O", 0.3732, 0.0007, 0.5366], ["Si", 0.3594, 0.3164, 0.6131], ["Zr", 0.2091, 0.0057, 0.4917], ["O", 0.5994, 0.762, 0.6031], ["O", 0.071, 0.0396, 0.4613], ["Si", 0.7716, 0.9763, 0.3651], ["Zr", 0.574, 0.0973, 0.5411], ["Zr", 0.9658, 0.8232, 0.5826], ["O", 0.833, 0.876, 0.5572], ["O", 0.5836, 0.2881, 0.5149], ["Zr", 0.7369, 0.4122, 0.4653], ["O", 0.9987, 0.612, 0.2508], ["O", 0.4178, 0.0209, 0.8767], ["Si", 0.147, 0.7968, 0.393], ["Zr", 0.9139, 0.737, 0.7059], ["Si", 0.2196, 0.3898, 0.751], ["Si", 0.4459, 0.3003, 0.507], ["O", 0.9187, 0.5742, 0.7018], ["O", 0.5887, 0.1806, 0.8078], ["O", 0.6333, 0.2271, 0.7107], ["O", 0.7598, 0.1105, 0.3461], ["O", 0.728, 0.0943, 0.7527], ["Zr", 0.544, 0.2465, 0.3606], ["O", 0.2331, 0.7236, 0.377], ["O", 0.1915, 0.2749, 0.7933], ["O", 0.3457, 0.9698, 0.7839], ["O", 0.3683, 0.7696, 0.6232], ["O", 0.4648, 0.4136, 0.3533], ["O", 0.1629, 0.3106, 0.6982], ["O", 0.7784, 0.2256, 0.4953], ["O", 0.897, 0.0996, 0.822], ["Si", 0.2467, 0.9556, 0.7371], ["O", 0.5079, 0.4225, 0.6349], ["O", 0.9154, 0.9937, 0.3502], ["O", 0.2133, 0.0841, 0.7456], ["O", 0.1539, 0.908, 0.3543], ["O", 0.205, 0.2117, 0.3642], ["O", 0.628, 0.6485, 0.8223], ["O", 0.3611, 0.186, 0.8247], ["Si", 0.9638, 0.0348, 0.858], ["Zr", 0.9821, 0.4501, 0.7204], ["O", 0.8133, 0.6766, 0.6292], ["O", 0.9137, 0.3487, 0.2496], ["Zr", 0.8036, 0.2039, 0.4174], ["O", 0.1458, 0.989, 0.5658], ["O", 0.4387, 0.7643, 0.7831], ["O", 0.0179, 0.7284, 0.5298], ["Zr", 0.3035, 0.0062, 0.6134], ["O", 0.8014, 0.0226, 0.4243], ["Si", 0.055, 0.6101, 0.5208], ["Zr", 0.2691, 0.9919, 0.2973], ["O", 0.1974, 0.8704, 0.4458], ["O", 0.7077, 0.3269, 0.3215], ["Si", 0.678, 0.8403, 0.5496], ["Zr", 0.7472, 0.1701, 0.2699], ["O", 0.4594, 0.0406, 0.341], ["Zr", 0.6242, 0.6156, 0.6495], ["O", 0.8849, 0.7565, 0.7885], ["O", 0.141, 0.9932, 0.2492], ["O", 0.3071, 0.8511, 0.2735], ["Si", 0.3253, 0.3022, 0.3267], ["O", 0.9319, 0.0486, 0.729], ["Si", 0.6974, 0.2201, 0.7638], ["O", 0.38, 0.2031, 0.3061], ["O", 0.1368, 0.467, 0.7612], ["O", 0.1018, 0.8229, 0.7412], ["Si", 0.6084, 0.6, 0.478], ["O", 0.3714, 0.2563, 0.5599], ["Zr", 0.5266, 0.6696, 0.7618], ["Zr", 0.6937, 0.1573, 0.6562], ["O", 0.899, 0.4679, 0.5267], ["O", 0.2806, 0.1722, 0.6437], ["O", 0.3813, 0.4846, 0.7514], ["O", 0.2777, 0.3959, 0.6064], ["Zr", 0.0914, 0.3507, 0.6238], ["O", 0.7312, 0.8717, 0.7804], ["O", 0.179, 0.5317, 0.2674], ["O", 0.0099, 0.2847, 0.4151], ["Si", 0.277, 0.5121, 0.3056], ["O", 0.5941, 0.9608, 0.2691], ["O", 0.4796, 0.4504, 0.492], ["Zr", 0.4576, 0.8633, 0.3144], ["Si", 0.2181, 0.1516, 0.8003], ["O", 0.5185, 0.1023, 0.612], ["O", 0.0109, 0.1518, 0.6255], ["O", 0.8786, 0.4149, 0.4178], ["O", 0.9018, 0.2987, 0.6703], ["O", 0.6999, 0.6595, 0.7168], ["O", 0.0097, 0.1167, 0.9093], ["Si", 0.2012, 0.6814, 0.6186], ["Si", 0.7704, 0.7805, 0.8183], ["O", 0.1128, 0.588, 0.47], ["O", 0.4286, 0.6472, 0.3079], ["O", 0.7552, 0.2417, 0.585], ["O", 0.135, 0.5501, 0.6558], ["O", 0.8456, 0.0894, 0.2355], ["O", 0.6053, 0.7151, 0.5118], ["O", 0.5057, 0.6963, 0.6845], ["O", 0.0097, 0.3276, 0.5562], ["Si", 0.5147, 0.8045, 0.6438], ["Zr", 0.0943, 0.5203, 0.3995], ["Zr", 0.8296, 0.5291, 0.3523], ["O", 0.6363, 0.956, 0.5424], ["Si", 0.4314, 0.0914, 0.8234], ["Si", 0.0209, 0.4902, 0.2725], ["O", 0.0134, 0.9046, 0.6577], ["O", 0.5931, 0.64, 0.4226], ["O", 0.8396, 0.3531, 0.773], ["O", 0.6339, 0.8388, 0.3528], ["Zr", 0.0389, 0.1219, 0.404], ["O", 0.6095, 0.1797, 0.227], ["O", 0.6723, 0.4453, 0.4001], ["O", 0.8511, 0.8744, 0.8653], ["O", 0.0943, 0.0366, 0.8332], ["O", 0.6235, 0.207, 0.4224], ["O", 0.2872, 0.3816, 0.2859], ["O", 0.6164, 0.9575, 0.6593], ["O", 0.3252, 0.9797, 0.6863], ["O", 0.3559, 0.1885, 0.4666], ["O", 0.1574, 0.7965, 0.6203], ["O", 0.9908, 0.6688, 0.3931], ["O", 0.2232, 0.4825, 0.3618], ["O", 0.9873, 0.4856, 0.3318], ["Zr", 0.0828, 0.102, 0.6799], ["O", 0.1555, 0.6122, 0.5641], ["Si", 0.8243, 0.0353, 0.7692], ["H", 0.5415, 0.0894, 0.2181], ["H", 0.0683, 0.0125, 0.2478], ["H", 0.7886, 0.9928, 0.2338], ["H", 0.0786, 0.7006, 0.2522], ["H", 0.4488, 0.0787, 0.9054], ["H", 0.977, 0.8037, 0.8009], ["H", 0.3992, 0.8212, 0.7863], ["H", 0.9717, 0.1732, 0.9166]]}, "structure_after_r2scan": {"lattice_angstrom": [[11.424, 0.0, 0.0], [-5.712, 9.894, 0.0], [0.0, 0.0, 27.036]], "sites_fractional": [["W", 0.1311, 0.7222, 0.0703], ["Se", 0.7971, 0.389, 0.0081], ["Se", 0.7969, 0.3883, 0.1322], ["W", 0.2973, 0.0544, 0.0701], ["Se", 0.9642, 0.7215, 0.0084], ["Se", 0.9641, 0.722, 0.132], ["W", 0.1316, 0.2226, 0.0694], ["Se", 0.7976, 0.8883, 0.008], ["Se", 0.7974, 0.888, 0.1316], ["W", 0.2973, 0.5549, 0.0701], ["Se", 0.9633, 0.2232, 0.009], ["Se", 0.965, 0.2226, 0.1313], ["W", 0.4631, 0.8876, 0.0698], ["Se", 0.1309, 0.5558, 0.0085], ["Se", 0.1306, 0.5551, 0.1322], ["W", 0.4637, 0.3888, 0.0697], ["Se", 0.1318, 0.0544, 0.0082], ["Se", 0.1305, 0.0563, 0.131], ["W", 0.6306, 0.7218, 0.0698], ["Se", 0.2978, 0.3893, 0.0077], ["Se", 0.2971, 0.3881, 0.1318], ["W", 0.7976, 0.0547, 0.07], ["Se", 0.4636, 0.7213, 0.0081], ["Se", 0.464, 0.7217, 0.132], ["W", 0.6309, 0.2224, 0.0698], ["Se", 0.2969, 0.888, 0.0082], ["Se", 0.298, 0.8885, 0.1323], ["W", 0.7971, 0.5548, 0.0701], ["Se", 0.4637, 0.2214, 0.0081], ["Se", 0.4634, 0.2222, 0.1315], ["W", 0.964, 0.8884, 0.0698], ["Se", 0.631, 0.5553, 0.0081], ["Se", 0.6302, 0.5551, 0.1317], ["W", 0.9636, 0.3897, 0.0702], ["Se", 0.6304, 0.0548, 0.0082], ["Se", 0.6308, 0.0546, 0.1308], ["O", 0.7526, 0.6161, 0.3282], ["Si", 0.8801, 0.3122, 0.5395], ["Zr", 0.5889, 0.6052, 0.3545], ["O", 0.7363, 0.5655, 0.49], ["O", 0.3795, 0.9878, 0.5359], ["Si", 0.3667, 0.3098, 0.6165], ["Zr", 0.2068, 0.9745, 0.4907], ["O", 0.6084, 0.7567, 0.6041], ["O", 0.0656, 0.013, 0.4678], ["Si", 0.7795, 0.9625, 0.3696], ["Zr", 0.5828, 0.0881, 0.5383], ["Zr", 0.9765, 0.8191, 0.5836], ["O", 0.8401, 0.8662, 0.5576], ["O", 0.5829, 0.2707, 0.5135], ["Zr", 0.7381, 0.4, 0.4649], ["O", 0.9628, 0.5608, 0.2741], ["O", 0.4284, 0.0158, 0.8742], ["Si", 0.1751, 0.7934, 0.381], ["Zr", 0.9238, 0.7321, 0.7072], ["Si", 0.2274, 0.3863, 0.7503], ["Si", 0.4438, 0.281, 0.5109], ["O", 0.9256, 0.5679, 0.7019], ["O", 0.5959, 0.1836, 0.8057], ["O", 0.6445, 0.223, 0.7084], ["O", 0.7788, 0.0965, 0.3434], ["O", 0.7303, 0.086, 0.7546], ["Zr", 0.5467, 0.2298, 0.3608], ["O", 0.2652, 0.7185, 0.3739], ["O", 0.1976, 0.27, 0.792], ["O", 0.3557, 0.9685, 0.7827], ["O", 0.3775, 0.7643, 0.6244], ["O", 0.4673, 0.3936, 0.3555], ["O", 0.1678, 0.3079, 0.6975], ["O", 0.7874, 0.2268, 0.4924], ["O", 0.9019, 0.0954, 0.8235], ["Si", 0.255, 0.9517, 0.7366], ["O", 0.5129, 0.4188, 0.6391], ["O", 0.9247, 0.9751, 0.3609], ["O", 0.2147, 0.0752, 0.7458], ["O", 0.1877, 0.8941, 0.3377], ["O", 0.2078, 0.1986, 0.3741], ["O", 0.6393, 0.6433, 0.8228], ["O", 0.3663, 0.1817, 0.8239], ["Si", 0.9701, 0.0335, 0.8606], ["Zr", 0.9923, 0.4453, 0.7195], ["O", 0.8243, 0.6715, 0.6301], ["O", 0.9013, 0.31, 0.2524], ["Zr", 0.8183, 0.2113, 0.4088], ["O", 0.154, 0.9837, 0.5677], ["O", 0.445, 0.7532, 0.7848], ["O", 0.0414, 0.7364, 0.5262], ["Zr", 0.3151, 0.0082, 0.6127], ["O", 0.8038, 0.0274, 0.4266], ["Si", 0.0673, 0.6084, 0.52], ["Zr", 0.3167, 0.9854, 0.2822], ["O", 0.2107, 0.8725, 0.4336], ["O", 0.7139, 0.3073, 0.3235], ["Si", 0.6852, 0.8306, 0.5498], ["Zr", 0.7208, 0.1308, 0.2704], ["O", 0.487, 0.0304, 0.3375], ["Zr", 0.6357, 0.6123, 0.6505], ["O", 0.8964, 0.757, 0.7895], ["O", 0.1823, 0.9818, 0.2364], ["O", 0.3333, 0.8232, 0.2712], ["Si", 0.3217, 0.2783, 0.3331], ["O", 0.9366, 0.0467, 0.7297], ["Si", 0.7046, 0.2156, 0.7624], ["O", 0.3746, 0.1782, 0.3132], ["O", 0.1477, 0.4663, 0.7611], ["O", 0.1124, 0.8153, 0.7406], ["Si", 0.6045, 0.5812, 0.4815], ["O", 0.3875, 0.2403, 0.567], ["Zr", 0.5361, 0.6619, 0.763], ["Zr", 0.7035, 0.1545, 0.6535], ["O", 0.9111, 0.4685, 0.527], ["O", 0.2851, 0.1679, 0.6476], ["O", 0.3899, 0.4784, 0.7501], ["O", 0.2837, 0.3857, 0.6046], ["Zr", 0.098, 0.3454, 0.6217], ["O", 0.739, 0.8666, 0.7814], ["O", 0.1701, 0.5019, 0.2727], ["O", 0.0188, 0.2821, 0.4213], ["Si", 0.2781, 0.4884, 0.3086], ["O", 0.6095, 0.9261, 0.2742], ["O", 0.4773, 0.4331, 0.4988], ["Zr", 0.4641, 0.8321, 0.3187], ["Si", 0.2222, 0.1457, 0.8003], ["O", 0.5287, 0.097, 0.6099], ["O", 0.018, 0.147, 0.625], ["O", 0.89, 0.4217, 0.4209], ["O", 0.9117, 0.2957, 0.6684], ["O", 0.7097, 0.6556, 0.7178], ["O", 0.0228, 0.1159, 0.9107], ["Si", 0.2104, 0.6784, 0.6189], ["Si", 0.7802, 0.778, 0.8199], ["O", 0.1298, 0.5897, 0.4701], ["O", 0.4331, 0.62, 0.3091], ["O", 0.7642, 0.2368, 0.5821], ["O", 0.1437, 0.5455, 0.6553], ["O", 0.8135, 0.0721, 0.2223], ["O", 0.6079, 0.7022, 0.5138], ["O", 0.5196, 0.6964, 0.686], ["O", 0.0186, 0.3228, 0.5541], ["Si", 0.5252, 0.8012, 0.6444], ["Zr", 0.109, 0.5137, 0.4013], ["Zr", 0.8414, 0.5116, 0.3511], ["O", 0.646, 0.9477, 0.542], ["Si", 0.4398, 0.0902, 0.8224], ["Si", 0.0079, 0.4414, 0.2801], ["O", 0.0183, 0.9, 0.6587], ["O", 0.5829, 0.6128, 0.4258], ["O", 0.8492, 0.3466, 0.7709], ["O", 0.6433, 0.8206, 0.3599], ["Zr", 0.041, 0.1111, 0.4135], ["O", 0.5476, 0.1291, 0.2417], ["O", 0.6783, 0.434, 0.3995], ["O", 0.8577, 0.8719, 0.8669], ["O", 0.0988, 0.0343, 0.8339], ["O", 0.6323, 0.1973, 0.4221], ["O", 0.2791, 0.3515, 0.2909], ["O", 0.6272, 0.9552, 0.6587], ["O", 0.3331, 0.9782, 0.6854], ["O", 0.3446, 0.1692, 0.4726], ["O", 0.1655, 0.7925, 0.6206], ["O", 0.0228, 0.6567, 0.3821], ["O", 0.2345, 0.4685, 0.3661], ["O", 0.9786, 0.4213, 0.3399], ["Zr", 0.0862, 0.0966, 0.6806], ["O", 0.1649, 0.6093, 0.5644], ["Si", 0.8295, 0.0307, 0.7709], ["H", 0.5391, 0.1134, 0.2063], ["H", 0.1174, 0.0105, 0.2313], ["H", 0.7616, 0.975, 0.2214], ["H", 0.016, 0.6472, 0.2581], ["H", 0.4676, 0.0667, 0.9039], ["H", 0.9878, 0.8021, 0.8025], ["H", 0.4083, 0.812, 0.7898], ["H", 0.9762, 0.1491, 0.9312]]}, "definitions": "The barrier for holes is the channel's valence edge less the insulator's, and that for electrons is the insulator's conduction edge less the channel's. By our own rule, the glass's valence edge passes over one filled level for every 20 anions, which in oxides usually puts it 0.2 to 0.7 eV under the highest, and with nitrogen can put it further. Its conduction edge passes over up to as many empty levels that are spread over fewer than ten atoms.", "run_times": ["r²SCAN and HSE06 on the channel in our DFT code, 2 runs (3 to 12 atoms): 24 to 45 s each on 16 vCPUs (AMD EPYC, Intel Xeon).", "melt, quench and vibrations of the glass with PET-MAD, 6 runs (108 atoms): 3,154 to 3,234 s each on 4 vCPUs (AMD EPYC).", "r²SCAN relaxation of the glass in our DFT code, 6 runs (108 atoms): 109 to 678 s each on 16 vCPUs (AMD EPYC, Intel Xeon).", "levels of the glass in our DFT code, once with HSE06 and twice with dielectric-dependent PBE0, 6 runs (108 atoms): 219 to 726 s each on 16 vCPUs (AMD EPYC, Intel Xeon).", "melt and quench of the film with PET-MAD, 16 runs (138 atoms): 2,340 to 4,537 s each on 4 vCPUs (AMD EPYC).", "relaxation of the sheet on the film with PET-MAD and D3, 16 runs (174 atoms): 453 to 1,020 s each on 4 vCPUs (AMD EPYC).", "r²SCAN+rVV10 relaxation of the stack in our DFT code, 15 runs (174 atoms): 90 to 253 s each on 16 vCPUs (AMD EPYC, Intel Xeon).", "r²SCAN+rVV10 relaxation of the stack in our DFT code, with no result as it stopped with an error, 2 runs: 234 to 244 s each on 16 vCPUs (AMD EPYC)."]}